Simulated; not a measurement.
{"formula": "Pt8GeSi2", "space_group": "C2/m", "property": "band gap", "method": {"name": "HSE06, without phonons or spin–orbit coupling", "program": "dft", "known_error": "In our tests HSE06 closed several narrow gaps, of up to 0.3 eV, and an optical one of 0.75 eV. A zero can also be false where the real crystal has a lower symmetry."}, "values": {"band_gap_eV": 0.0, "band_gap_with_spin_orbit_eV": null}, "structure": {"cell": {"a": 13.036, "b": 4.027, "c": 6.875, "beta": 99.1}, "sites": [["Pt", "4i", 0.0593, 0, 0.675], ["Pt", "4i", 0.1917, 0, 0.0671], ["Pt", "4i", 0.3173, 0, 0.4381], ["Pt", "4i", 0.4363, 0, 0.7997], ["Ge", "2a", 0, 0, 0], ["Si", "4i", 0.2461, 0, 0.741]], "relaxed_in": "r²SCAN", "starting_structure": "a calculated one from the Alexandria database"}, "ground_state": {"method": "r²SCAN", "program": "dft", "energy_above_hull_meV_per_atom": 35, "band_gap_eV": 0.0, "band_gap_with_spin_orbit_eV": 0.0, "magnetic_order": "none"}, "notes_on_the_results": {"notes": ["HSE06 with spin–orbit coupling wasn't run, since so plain a metal would have no gap with it either."]}, "run_times": {"this_property": ["HSE06 single point with band energies (11 atoms, 80 k-points, bands at 7 k-points): 33 s on 16 vCPUs (AMD EPYC)."]}}